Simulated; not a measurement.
{"formula": "AgAlCl5", "space_group": "C2/c", "property": "effective masses", "method": {"name": "r²SCAN+rVV10 without spin–orbit coupling or phonons, as the bare bands' conductivity masses, averaged over each edge's carriers at 300 K", "program": "The DFT code and BoltzTraP2 26.3.1", "known_error": "We have no test on magnets or on bands as narrow as its holes', whose masses depend strongly on the functional, and whose real carriers often hop as small polarons."}, "notes": ["A carrier's mass is the harmonic mean over directions.", "The distance to the next band is the least at one k-point, among the states within 0.1 eV of the edge.", "The moments are held in their order, which a real crystal may have lost at 300 K. Another order, even of nearly the same energy, can halve or double a heavy mass.", "Values are capped at 50 mₑ. A heavier mass is only rough, and the interpolation's noise can make it far too light.", "The remaining notes are on the crystal's structure and ground state.", "r²SCAN+rVV10 can choose the wrong magnetic order, or give one to a crystal that really has none."], "caution": "Some of these results are doubtful; see the notes after them.", "values": {"electron_mass_mₑ": 2.5, "electron_masses_by_direction_mₑ": {"along c": 0.84, "along b": "over 50", "normal to the bc plane": "over 50"}, "electron_density_of_states_mass_mₑ": 7.0, "effective_density_of_conduction_states_at_300_K_per_cm3": 4.7e+20, "distance_to_the_next_conduction_band_of_its_spin_eV": 0.0, "hole_mass_mₑ": 7.6, "hole_masses_by_direction_mₑ": {"at 5° from c": 3.2, "along b": 16, "at 5° from the normal to the bc plane": 38}, "hole_density_of_states_mass_mₑ": 8.9, "effective_density_of_valence_states_at_300_K_per_cm3": 6.7e+20, "distance_to_the_next_valence_band_of_its_spin_eV": 0.0}, "structure": {"cell": {"a": 9.049, "b": 10.161, "c": 8.642, "beta": 111.03}, "sites": [["Ag", "4a", 0, 0, 0], ["Al", "4e", 0, 0.3262, 0.25], ["Cl", "4e", 0, 0.8937, 0.25], ["Cl", "8f", 0.1398, 0.2031, 0.1477], ["Cl", "8f", 0.1647, 0.4366, 0.4441]], "relaxed_in": "r²SCAN+rVV10", "starting_structure": "a calculated one from the Alexandria database"}, "ground_state": {"method": "r²SCAN+rVV10", "program": "dft", "energy_above_hull_meV_per_atom": 32, "magnetic_order": "antiferromagnetic"}, "notes_on_the_results": {"notes": ["Electrons: 0.84 mₑ along c, 64 along b and 120 normal to the bc plane, with a harmonic mean of 2.46. Their density-of-states mass, with all bands and valleys, is 7.00 mₑ. At the edge's own wavevector, the next band of its spin lies 0.03 eV higher. Among the states within 0.1 eV of the edge, that vertical distance falls to zero.", "The gap of these bands, 0.47 eV, is well under HSE06's, 1.46, so their edges may be other states than the real ones, or have other shapes.", "The magnetic cell is twice as large as the crystal's primitive cell. That folds the bands, so the next band can be the same one, brought from another wavevector.", "The remaining notes are on the crystal's structure and ground state.", "In r²SCAN+rVV10, a gap as narrow as this crystal's is often half the real one, or less."]}, "run_times": {"this_property": ["r²SCAN+rVV10 single point with band energies, 8 runs (28 atoms, 60 k-points, spin-polarised): from 24 s (bands at 42 k-points) to 2.9 min (bands at 257 k-points) on 16 vCPUs, summing to 16 min.", "BoltzTraP2, band interpolation and Boltzmann transport (28 atoms, 10 bands, 474 irreducible k-points): 8 s on 4 vCPUs (AMD EPYC).", "Together these used 4.2 vCPU-hours."]}}